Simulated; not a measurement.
{"formula": "NbVAs2", "space_group": "Pnma", "property": "plasma frequency and Fermi velocity", "method": {"name": "r²SCAN", "program": "The DFT code and BoltzTraP2 26.3.1", "known_error": "In our tests on 28 metals, its plasma frequencies missed the measured ones by 13% in the median and were mostly too high, most of all in the magnets Fe and FeSn, at 1.7 and 2.6 times the measured."}, "notes": ["BoltzTraP2 interpolated the bands from 2365 irreducible k-points. The sums over the Fermi surface are at 300 K, without spin–orbit coupling. The plasma frequency is Drude's, unscreened. All electrons are taken to have one mean free path λ, which isn't calculated. Correlations that make electrons heavier are left out.", "These are the figures of the magnetic order that is given, and can change much with that order."], "caution": "Some of these results are doubtful; see the notes after them.", "values": {"plasma_frequency_eV": 0.75, "rms_fermi_velocity_1e5_m_per_s": 1.91, "resistivity_times_mean_free_path_1e-16_ohm_m2": 196, "lowest_plasma_frequency_eV": 0.62, "highest_plasma_frequency_eV": 0.86, "resistivity_times_mean_free_path_along_best_axis_1e-16_ohm_m2": 156, "resistivity_times_mean_free_path_along_worst_axis_1e-16_ohm_m2": 238}, "structure": {"cell": {"a": 5.974, "b": 3.432, "c": 12.975}, "sites": [["Nb", "4c", -0.0034, 0.25, 0.1661], ["V", "4c", 0.0084, 0.25, 0.4136], ["As", "4c", 0.1691, 0.25, 0.6994], ["As", "4c", 0.1919, 0.25, 0.9658]], "relaxed_in": "r²SCAN", "starting_structure": "a calculated one from the Open Quantum Materials Database"}, "ground_state": {"method": "r²SCAN", "program": "dft", "energy_above_hull_meV_per_atom": 83, "magnetic_order": "antiferromagnetic"}, "notes_on_the_results": {"notes": ["The plasma frequency is 0.86 eV along b, 0.74 along c and 0.62 along a, with a root mean square of 0.75. On their own k-mesh, these sums have 0.097 states per eV and atom at the Fermi level.", "The resistivity times λ is 156 × 10⁻¹⁶ Ω m² along b, 213 along c and 238 along a, with a harmonic mean of 196.", "In this method it has few carriers, whose number rests on a slight overlap of the bands, so these figures are only rough.", "The remaining notes are on the crystal's structure and ground state.", "Only some starts reach its moments, and DFT often gives such a metal moments that the real one lacks, so this one's may not be real.", "The ground state's bands, in r²SCAN, touch or overlap only slightly, and that functional can close a real gap."]}, "run_times": {"this_property": ["r²SCAN single point with band energies, 13 runs (16 atoms, 330 k-points, spin-polarised): from 63 s (bands at 64 k-points) to 12 min (bands at 592 k-points) on 16 vCPUs, summing to 37 min.", "BoltzTraP2, band interpolation and Boltzmann transport, 5 runs (16 atoms): from 4 s (14 bands, 64 irreducible k-points) to 53 s (16 bands, 2,365 irreducible k-points) on 4 vCPUs (AMD EPYC), summing to 81 s.", "Together these used 10 vCPU-hours."]}}